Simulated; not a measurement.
{"formula": "Ti3Co2In", "space_group": "P4/mmm", "property": "Bader charges", "method": {"name": "r²SCAN, with Bader's analysis of the density", "program": "our DFT code", "known_error": "In our tests on over 100 crystals, our DFT code's and VASP's mean charges of an element differed by 0.01 e in the median, and by about 0.3 e at most, in perchlorates, where our DFT code's match a calculation with all the electrons."}, "notes": ["Sites are numbered by element in the order of the structure's list, and are given only where an element's atoms differ by 0.05 e or more.", "A Bader charge is not an oxidation state: in a salt it's usually smaller, and in an alloy it also counts how the atoms share the space.", "Our own script averages the atoms' charges, and gives any maximum of the density on a bond between two like atoms of a non-metal or metalloid to those atoms.", "Electrons between the atoms, as in an electride, count as an atom's unless the density has a maximum there.", "The remaining notes are on the crystal's structure and ground state.", "r²SCAN puts the magnetic metals Cr, Fe and Co too low in energy beside many of their compounds, so one that has been made can seem unstable, most of all where that element is among its competing phases.", "r²SCAN can give a metal moments that are too large, or that the real one lacks, and can choose the wrong order."], "caution": "The crystal's structure or ground state is in some doubt; see the notes after the results.", "values": {"mean_charges_e": {"Ti": 1.17, "Co": -1.35, "In": -0.81}, "charges_of_unlike_sites_e": {"Ti1": 1.3, "Ti2": 1.1}, "mean_basin_volumes_Å3": {"Ti": 11.1, "Co": 17.0, "In": 24.1}}, "structure": {"cell": {"a": 2.941, "c": 10.574}, "sites": [["Ti", "1a", 0, 0, 0], ["Ti", "2g", 0, 0, 0.2884], ["Co", "2h", 0.5, 0.5, 0.1393], ["In", "1d", 0.5, 0.5, 0.5]], "relaxed_in": "r²SCAN", "starting_structure": "a guess, made by putting other elements into a known structure and scaling its cell"}, "ground_state": {"method": "r²SCAN", "program": "our DFT code", "energy_above_hull_meV_per_atom": 42, "magnetic_order": "antiferromagnetic", "kind_of_order_is_decided_in_this_method": false}, "notes_on_the_results": {"notes": ["The remaining notes are on the crystal's structure and ground state.", "The magnetic order is undecided, since the lowest states are too close to rank with confidence."]}, "run_times": {"this_property": ["Our DFT code, r²SCAN single point with Bader charges (12 atoms, 576 k-points, spin-polarised): 26 s on 16 vCPUs (AMD EPYC)."]}}